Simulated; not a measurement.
{"formula": "Zr6TaIn5", "space_group": "Cmmm", "property": "relaxed structure and formation energy", "method": {"name": "r²SCAN", "program": "dft", "known_error": "On alloys and other crystals with few anions or none in our tests, it missed measured formation enthalpies by 0.05 eV per atom and volumes by 1.5% on average. Its competing phases and elements may have used any of our builds. Put on one zero, their energies agreed within 0.13 meV per atom in nine of ten, but about one magnetic run in fifty ended in another state."}, "notes": ["A learned potential took the relaxation's first steps, and DFT finished it. No distortion of lower symmetry was looked for, except any that an order of spins or orbitals brings, so the crystal may be unstable against one.", "The values with spin–orbit coupling rest on a further run, with no atom moved. All the others leave it out.", "The hull is built from a list of measured and predicted phases of these elements, in the same method. Most of those were relaxed by a learned potential and then loosely by DFT, which in a few left the potential's cell as it was.", "In our tests the cohesive energies of 22 transition metals missed by 0.4 eV per atom on average, and a compound carries its elements' errors in proportion.", "The states at the Fermi level are averaged over about 0.1 eV.", "A label such as Zr1 counts that element's sites, in the structure's order.", "The formation energy is relative to ω-Zr (lower in r²SCAN than its usual form), bcc Ta and tetragonal In.", "Our list of phases has no other structure of this formula, so none was compared."], "values": {"formation_energy_eV_per_atom": -0.328, "energy_above_hull_meV_per_atom": 51, "cohesive_energy_eV_per_atom": 4.84, "band_gap_eV": 0.0, "states_at_fermi_level_per_eV_per_atom": 0.62, "unenhanced_sommerfeld_coefficient_mJ_per_K2_per_mol_of_atoms": 1.47, "density_g_per_cm3": 8.29, "volume_Å3_per_atom": 21.74, "magnetic_order": "none", "formation_energy_with_spin_orbit_eV_per_atom": -0.332, "band_gap_with_spin_orbit_eV": 0.0, "states_at_fermi_level_with_spin_orbit_per_eV_per_atom": 0.63, "dimensions_of_bonding": 3, "is_polar": false, "nearest_neighbours_Å": {"Zr–In": 3.0, "Zr–Ta": 3.03}, "neighbours": {"Zr1": "6 In (2 at 3.00, 2 at 3.13 and 2 at 3.18 Å), 2 Ta at 3.03 Å and 4 Zr at 3.21 Å [cuboctahedron]", "Zr2": "7 In at 3.03 to 3.16 Å, 1 Ta at 3.05 Å and 4 Zr (2 at 3.21 and 2 at 3.25 Å) [cuboctahedron]", "Ta": "8 Zr (4 at 3.03 and 4 at 3.05 Å) and 4 In at 3.16 Å [cuboctahedron]", "In1": "8 Zr (4 at 3.13 and 4 at 3.15 Å) and 4 In at 3.24 Å [cuboctahedron]", "In2": "8 Zr (2 at 3.00, 4 at 3.03 and 2 at 3.15 Å), 2 Ta at 3.16 Å and 2 In at 3.35 Å [cuboctahedron]", "In3": "8 Zr (4 at 3.13, 2 at 3.16 and 2 at 3.18 Å) and 4 In (2 at 3.18 and 2 at 3.24 Å) [cuboctahedron]"}, "lowest_mixture_of_other_formulas": [{"formula": "ZrIn", "space_group": "P4/mmm", "share_of_atoms": 0.583, "formation_energy_eV_per_atom": -0.434, "structure_is_from": "the Materials Project"}, {"formula": "Zr5In3", "space_group": "I4/mcm", "share_of_atoms": 0.333, "formation_energy_eV_per_atom": -0.375, "structure_is_by_analogy": true}, {"formula": "Ta", "space_group": "P-42_1m", "share_of_atoms": 0.083, "formation_energy_eV_per_atom": -0.01, "lies_below_the_elements_reference": true, "structure_is_from": "the Materials Project"}], "energy_above_that_mixture_meV_per_atom": 51}, "structure": {"cell": {"a": 4.506, "b": 13.812, "c": 8.384}, "sites": [["Zr", "4k", 0, 0, 0.2415], ["Zr", "8n", 0, 0.3349, 0.241], ["Ta", "2b", 0.5, 0, 0], ["In", "2c", 0.5, 0, 0.5], ["In", "4i", 0, 0.1602, 0], ["In", "4j", 0, 0.1689, 0.5]], "relaxed_in": "r²SCAN", "before_relaxation": {"source": "a calculated one from the Alexandria database", "space_group": "Cmmm", "cell": {"a": 4.47, "b": 13.817, "c": 8.532}, "sites": [["Zr", "4k", 0, 0, 0.2383], ["Zr", "8n", 0, 0.3354, 0.242], ["Ta", "2b", 0.5, 0, 0], ["In", "2c", 0.5, 0, 0.5], ["In", "4i", 0, 0.1622, 0], ["In", "4j", 0, 0.1684, 0.5]]}}, "notes_on_the_results": {"notes": ["No lower state came from starting with parallel or opposed spins."]}, "run_times": {"relaxation_and_ground_state": ["The learned potential PET-MAD, first guess at the structure, which DFT may not use (12 atoms): 13 s on 4 vCPUs (AMD EPYC).", "r²SCAN single point, 10 runs (12 atoms): from 14 s (144 k-points, light settings) to 43 s (144 k-points, spin-polarised, light settings) on 4 vCPUs (AMD EPYC), summing to 4.4 min.", "r²SCAN single point, 3 runs: from 10 s (12 atoms, 400 k-points) to 18 s (12 atoms, 144 k-points, spin-polarised, light settings) on 16 vCPUs (AMD EPYC), summing to 42 s.", "r²SCAN relaxation (12 atoms, 144 k-points, 7 steps): 14 s on 16 vCPUs (AMD EPYC).", "r²SCAN single point with band energies (12 atoms, 162 k-points, bands at 168 k-points): 16 s on 16 vCPUs (AMD EPYC).", "r²SCAN single point with density of states (12 atoms, 96 k-points, 768-point k-mesh for the density of states): 14 s on 16 vCPUs (AMD EPYC).", "r²SCAN+SOC single point with density of states (12 atoms, 96 k-points, 768-point k-mesh for the density of states): 29 s on 16 vCPUs (AMD EPYC).", "Together these used 49 vCPU-minutes."]}}